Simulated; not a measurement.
{"formula": "CeGdH2Br4", "space_group": "P-6m2", "property": "electric field gradients and quadrupole couplings", "method": {"name": "r²SCAN+rVV10", "program": "dft", "known_error": "In our tests on 74 crystals, none a known magnet or with a U, 83 quadrupole couplings lay typically 10% from the measured ones, but small ones can be far off, and in four salts with nearly degenerate d orbitals Fe's Mössbauer splittings were mostly 1.6 to 3 times too large."}, "notes": ["The gradients are for atoms at rest. Vzz is the tensor's principal value of largest size. A coupling is the size of eQVzz/h, for the isotope's tabulated quadrupole moment Q (Stone, IAEA, INDC(NDS)-0833, 2021). A site's number counts its element's sites in the structure's order.", "Spin–orbit coupling is left out, which can move the gradients at and beside Ce and Gd. In our tests it moved some heavy elements' by next to nothing, and Bi's in Bi₂Se₃ by over half.", "The gradient at Gd is less sure than the known error says: in our tests on three metals, Gd's was 0.4 to 1.6 times the measured one.", "The gradients are those of the magnetic state, whose order, uneven filling of the orbitals or slight distortion can give a site a gradient or an asymmetry that the structure's symmetry forbids. Where it makes a site's atoms differ, the largest is given. An NQR line leaves out the hyperfine field of that order, which would split it.", "Our tests had no ²H.", "The remaining notes are on the crystal's structure and ground state.", "r²SCAN leaves the 4f electron of trivalent Ce at the Fermi level, which can make an insulator a metal. A partly filled 4f shell has several states in r²SCAN, and a calculation can end in one that is up to 0.1 eV per atom above the lowest.", "Beside the open 4f shell of trivalent Ce, Eu or Yb, the gap in r²SCAN+rVV10 usually opens at the 4f levels, and was 4 to 8 times too narrow in our tests on five oxides.", "r²SCAN+rVV10 can choose the wrong magnetic order, or give one to a crystal that really has none."], "caution": "The crystal's structure or ground state is in some doubt; see the notes after the results.", "structure": {"cell": {"a": 3.947, "c": 13.972}, "sites": [["Ce", "1a", 0, 0, 0], ["Gd", "1b", 0, 0, 0.5], ["H", "1c", "1/3", "2/3", 0], ["H", "1f", "2/3", "1/3", 0.5], ["Br", "2h", "1/3", "2/3", 0.3647], ["Br", "2i", "2/3", "1/3", 0.1413]], "relaxed_in": "r²SCAN+rVV10", "starting_structure": "a calculated one from the Open Quantum Materials Database"}, "values": {"sites": {"Ce": {"Vzz_1e21_V_per_m2": null}, "Gd": {"Vzz_1e21_V_per_m2": 9.83, "asymmetry": 0.06, "isotope": "155Gd", "quadrupole_coupling_size_MHz": 302, "highest_NQR_line_MHz": 151}, "H1": {"Vzz_1e21_V_per_m2": -0.46, "asymmetry": 0.01, "isotope": "2H", "quadrupole_coupling_size_MHz": 0.032, "highest_NQR_line_MHz": 0.024}, "H2": {"Vzz_1e21_V_per_m2": -0.42, "asymmetry": 0.02, "isotope": "2H", "quadrupole_coupling_size_MHz": 0.029, "highest_NQR_line_MHz": 0.022}, "Br1": {"Vzz_1e21_V_per_m2": 2.0, "asymmetry": 0.1, "Vzz_axis": "along c", "isotope": "79Br", "quadrupole_coupling_size_MHz": 14.9, "highest_NQR_line_MHz": 7.46}, "Br2": {"Vzz_1e21_V_per_m2": 3.59, "asymmetry": 0.03, "Vzz_axis": "along c", "isotope": "79Br", "quadrupole_coupling_size_MHz": 26.8, "highest_NQR_line_MHz": 13.4}}}, "ground_state": {"method": "r²SCAN+rVV10", "program": "dft", "energy_above_hull_meV_per_atom": 7, "magnetic_order": "ferrimagnetic", "kind_of_order_is_decided_in_this_method": false}, "notes_on_the_results": {"notes": ["In 10²¹ V/m², Vzz comes out as +8.77 (asymmetry 0.12) at Ce. That isn't given as a value, since the f shell may be partly filled, and this calculation can't be relied on for which of its orbitals are filled.", "By Löwdin's projections, Br1's p orbital along the axis of Vzz holds 1.77 electrons, and the two across it 1.78 each on average; Br2's p orbital along the axis of Vzz holds 1.75 electrons, and the two across it 1.78 each on average. These counts move charge from anions to cations, so they compare only between sites with like neighbours, and to about 0.03 electron. In our tests an imbalance of under 0.2 electron followed the gradient poorly.", "The remaining notes are on the crystal's structure and ground state.", "The magnetic order is undecided, since the lowest states are too close to rank with confidence.", "A distortion to a lower symmetry strains the crystal by up to 0.2% and shifts atoms by up to 0.01 Å, which is averaged out in the structure that is given."]}, "run_times": {"this_property": ["r²SCAN+rVV10 single point with electric field gradients (16 atoms, 96 k-points, spin-polarised): 2.7 min on 16 vCPUs (Intel Xeon).", "r²SCAN+rVV10 single point (16 atoms, 96 k-points, spin-polarised): 4.6 min on 16 vCPUs (Intel Xeon).", "Together these used 2.0 vCPU-hours."]}}